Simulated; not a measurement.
{"formula": "AgB3O5", "space_group": "Pna2_1", "property": "lattice thermal conductivity", "of": {"temperature_K": 600}, "method": {"name": "the phonons' Boltzmann equation with three-phonon, four-phonon and isotope scattering, and wave-like tunnelling between branches, on forces from r²SCAN", "program": "The DFT code, phono3py 4.13 and FourPhonon 1.3, with our own scripts for the force constants", "known_error": "In our test of r²SCAN near 300 K on 44 crystals that are bonded in three dimensions, it lay typically 13% above single crystals' measured values and 50% above polycrystals', and one in ten was off by a factor of 2."}, "notes": ["The crystal is taken as perfectly ordered, and any mixing of its elements on one kind of site, as in a solid solution, would usually lower the conductivity, and greatly if their masses differ widely.", "The conductivity is a mean over directions, for the perfect lattice as it is at 0 K, whether or not that survives to this temperature.", "The force constants were fitted to the forces in 70 randomly displaced supercells, with Born charges found by perturbation theory with r²SCAN.", "The strongest bonds set the cubic forces' share, which says little of a loosely held atom.", "The carriers' medians are weighted by the heat that each mode carries, and that of the free path needn't be the product of the other two. These medians follow whichever modes still carry the heat, so more scattering can raise them.", "Branches are counted from the lowest at each wavevector.", "The phonons' mesh has 135 wavevectors, and a listed mode's share of the heat is that of all its equivalent wavevectors together. The modes nearest Γ also stand for the longer waves that the mesh misses, so their shares, and those of the lowest frequencies, depend on the mesh.", "Tunnelling between branches is in the conductivity, and is left out of the shares of the heat and of the medians.", "The grains' walls are taken to scatter every phonon. The values by axis within one grain have the bulk crystal's tunnelling.", "Wavevectors q are in the reciprocal axes of the conventional cell.", "The remaining notes are on the crystal's structure and ground state.", "r²SCAN puts Cu's and Ag's filled d levels too high, so such a compound's gap is typically 0.8 to 1.5 eV too narrow, and can close."], "structure": {"cell": {"a": 10.349, "b": 8.317, "c": 3.874}, "sites": [["Ag", "4a", 0.0776, 0.0877, 0], ["B", "4a", 0.028, 0.3981, 0.4226], ["B", "4a", 0.1636, 0.7447, 0.1554], ["B", "4a", 0.1861, 0.4584, 0.9647], ["O", "4a", 0.035, 0.7448, 0.0617], ["O", "4a", 0.0727, 0.5072, 0.7214], ["O", "4a", 0.1324, 0.3518, 0.2137], ["O", "4a", 0.2058, 0.8882, 0.2849], ["O", "4a", 0.2352, 0.6095, 0.1166]], "relaxed_in": "r²SCAN", "starting_structure": "a calculated one from the Materials Project"}, "values": {"conductivity_W_per_m_K": 1.9, "conductivity_by_axis_W_per_m_K": {"a": 1.9, "b": 1.8, "c": 2.0}, "isotopically_pure_conductivity_W_per_m_K": 2.0, "conductivity_in_100_nm_grains_W_per_m_K": 1.9, "conductivity_by_axis_within_one_100_nm_grain_W_per_m_K": {"a": 1.9, "b": 1.8, "c": 1.9}, "frequency_below_which_heat_is_carried_in_100_nm_grains_cm-1": {"50%": 315, "90%": 888}, "percent_of_heat_by_the_lowest_three_branches_in_100_nm_grains": 21, "lattice_thermal_diffusivity_mm2_per_s": 0.54, "isochoric_heat_capacity_MJ_per_m3_K": 3.58, "heat_carriers": {"median_free_path_nm": 1.0, "median_speed_km_per_s": 1.9, "median_lifetime_ps": 0.59, "percent_of_heat_capacity_that_carries_half_the_heat": 7.6}, "frequency_below_which_heat_is_carried_cm-1": {"50%": 299, "90%": 862}, "percent_of_heat_by_frequency_cm-1": {"0 to 200": 41, "200 to 400": 20, "400 to 600": 20, "600 to 800": 8, "800 to 1000": 5, "1000 to 1200": 3, "over 1200": 3}, "percent_of_heat_by_branch": {"1": 10, "2": 9, "3": 4, "4": 5, "5": 1, "6": 1, "7 to 108": 70}, "modes_that_carry_the_most_heat": [{"branch": 2, "at": "q = (0, 0, 1/9)", "equivalent_wavevectors": 2, "frequency_cm-1": 37, "speed_km_per_s": 3.6, "lifetime_ps": 6.2, "percent_of_heat": 2.9}, {"branch": 4, "at": "q = (1/3, 0, 0)", "equivalent_wavevectors": 2, "frequency_cm-1": 58, "speed_km_per_s": 3.5, "lifetime_ps": 4.9, "percent_of_heat": 2.7}, {"branch": 2, "at": "q = (1/3, 1/5, 0)", "equivalent_wavevectors": 4, "frequency_cm-1": 48, "speed_km_per_s": 3.1, "lifetime_ps": 4.1, "percent_of_heat": 2.6}, {"branch": 4, "at": "q = (0, 1/5, 0)", "equivalent_wavevectors": 2, "frequency_cm-1": 56, "speed_km_per_s": 4.2, "lifetime_ps": 4.9, "percent_of_heat": 2.4}, {"branch": 1, "at": "q = (0, 0, 1/9)", "equivalent_wavevectors": 2, "frequency_cm-1": 34, "speed_km_per_s": 3.3, "lifetime_ps": 5.8, "percent_of_heat": 2.3}, {"branch": 3, "at": "q = (0, 0, 1/9)", "equivalent_wavevectors": 2, "frequency_cm-1": 51, "speed_km_per_s": 3.6, "lifetime_ps": 3.6, "percent_of_heat": 1.7}, {"branch": 1, "at": "q = (1/3, 0, 1/9)", "equivalent_wavevectors": 4, "frequency_cm-1": 36, "speed_km_per_s": 1.9, "lifetime_ps": 6.4, "percent_of_heat": 1.6}, {"branch": 1, "at": "q = (0, 1/5, 1/9)", "equivalent_wavevectors": 4, "frequency_cm-1": 41, "speed_km_per_s": 2.3, "lifetime_ps": 4.7, "percent_of_heat": 1.4}], "heat_capacity_weighted_anharmonic_linewidth_percent_of_frequency": 3.7, "cubic_forces_at_classical_thermal_displacements_percent_of_harmonic": 15, "four_phonon_percent_of_heat_carrying_phonons_scattering": 13, "tunnelling_percent_of_conductivity": 50}, "ground_state": {"method": "r²SCAN", "program": "dft", "energy_above_hull_meV_per_atom": 7, "magnetic_order": "none"}, "notes_on_the_results": {"notes": ["The conductivity would be 9% higher without four-phonon scattering, and unchanged in the relaxation-time approximation.", "Our own correction for the longest sound waves, which phono3py's mesh samples poorly, gives 5% of the conductivity.", "Tunnelling isn't calculated again for the mean values without four-phonon scattering, with one isotope of each element and in grains, but is held at 0.96 W/(m K).", "By the fitted force constants, the lowest optical mode at Γ is 55 cm⁻¹, moving the atoms mostly along c, with 99% of its kinetic energy on Ag; and the lowest mode of the waves that double the cell, at q = (1/2, 0, 0), is 45 cm⁻¹, with 68% of its kinetic energy on Ag and 23% on O.", "A separate calculation of its harmonic spectrum, by frozen waves, found no imaginary mode at its own wavevectors.", "The remaining notes are on the crystal's structure and ground state.", "The crystal lies 7 meV per atom above another structure of this formula, one built by analogy with a form of LiB₃O₅, in space group Pna2_1 too but 11% larger in volume."]}, "run_times": {"this_property": ["Drawing of randomly displaced supercells: 4 s on 4 vCPUs (AMD EPYC).", "r²SCAN single point, 74 runs: from 12 s (144 atoms, 4 k-points) to 46 s (180 atoms, 8 k-points) on 16 vCPUs, summing to 27 min.", "r²SCAN DFPT permittivity and Born charges with their ground state (36 atoms, 60 k-points, further k-points of its own for the field's response): 48 s on 16 vCPUs (AMD EPYC).", "phono3py and FourPhonon, phonon Boltzmann transport with three-phonon scattering and randomly sampled four-phonon processes, after a fit of force constants to given forces (36 atoms, 135 three-phonon q-points): 13 min on 16 vCPUs (Intel Xeon).", "Together these used 11 vCPU-hours."]}}